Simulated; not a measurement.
{"formula": "K3NpCl7", "space_group": "Cm", "property": "magnetic ordering temperature, exchange couplings and magnons", "method": {"name": "r²SCAN+U (U = 1 eV on Np) fit to collinear orders' energies, with a classical Monte Carlo", "program": "The DFT code and UppASD 6.0.2", "known_error": "Our tests had too few crystals with such spins to give its error."}, "notes": ["These values belong to the calculated collinear order, which may well not be the real one, and another order would have others.", "The couplings are from the energies of collinear orders, with the relaxed crystal held. 10 runs were made, in cells of up to 22 atoms. The k-meshes have 16 to 18 points.", "The Curie–Weiss temperature is much rougher than an ordering temperature, and can have the wrong sign where couplings compete.", "With the same couplings, quantum spins S would have mean-field and Curie–Weiss temperatures (S + 1)/S times as large as these classical ones.", "With a U the couplings and magnons may still be too strong. Classical spins order too low, which can hide that in the temperature.", "The remaining notes are on the crystal's structure and ground state.", "The ground state's moments on neptunium are the spins alone, without the orbital moments that spin–orbit coupling brings. The real moments on neptunium, and their order, may be quite different, or they may vanish.", "r²SCAN+U can choose the wrong magnetic order, or give one to a crystal that really has none."], "caution": "Some of these results are doubtful; see the notes after them.", "structure": {"cell": {"a": 10.506, "b": 9.816, "c": 8.304, "beta": 123.74}, "sites": [["K", "2a", 0, 0, 0], ["K", "4b", 0.0083, 0.2688, 0.5226], ["Np", "2a", 0.4515, 0, 0.9815], ["Cl", "2a", 0.127, 0, 0.7433], ["Cl", "2a", 0.3516, 0, 0.2217], ["Cl", "2a", 0.6461, 0, 0.8682], ["Cl", "4b", 0.1355, 0.3135, 0.2407], ["Cl", "4b", 0.362, 0.227, 0.7617]], "relaxed_in": "r²SCAN+U (U = 1 eV on Np)", "starting_structure": "a calculated one from the Alexandria database"}, "values": {"curie_temperature_K": null}, "ground_state": {"method": "r²SCAN+U", "program": "dft", "energy_above_hull_meV_per_atom": 29, "magnetic_order": "ferromagnetic", "kind_of_order_is_decided_in_this_method": false}, "notes_on_the_results": {"notes": ["Because of the f moments of Np, none of the figures below is given as a value.", "They are fitted to E = −Σ J e·e over pairs of unit vectors, so a positive J favours parallel spins. There are 4 couplings, out to 9.1 Å, which take in those of longer bonds. Of the couplings, 2 are too small to tell from none, and taken as none. The fit misses the energies by 0.00 meV per spin, where those energies span 0.09 meV per spin. The spins are Np 3.0 μB, by the orders' net moments. Spin–orbit coupling is left out, and the functional describes the f moments of Np badly, so what follows may be far from the truth.", "The chief couplings in meV, each with the first atom's number of such neighbours: Np–Np 0.00 (4 at 7.19 Å), +0.02 (4 at 8.50 Å).", "All of one atom's couplings add up to: Np +0.09 meV.", "In the model this order is stable against every small turn, so no spiral, canting or other order lies lower.", "In a classical Monte Carlo (UppASD) it orders at 0.25 K, against 0.34 K in mean field. The order's stiffness depends on distant couplings, which stand in for all longer ones, so the Monte Carlo's figure is rough. The Curie–Weiss temperature is +0.34 K for these classical spins.", "Magnons, by UppASD's linear spin-wave theory without anisotropy: their band is 0.12 meV wide, and the stiffness D of ħω = Dq² is 0.52 meV Å², the geometric mean of three principal values that run from 0.18 to 1.1. That is an exchange stiffness A of 0.00 pJ/m. But the long waves depend too much on distant couplings for that to be given as a value.", "The remaining notes are on the crystal's structure and ground state.", "The magnetic order is undecided, since the lowest states are too close to rank with confidence. The spins lie 7.2 Å or more apart and hardly couple, so they would be paramagnetic at all but the lowest temperatures."]}, "run_times": {"this_property": ["r²SCAN+U single point, 10 runs (22 atoms, spin-polarised): from 32 s (16 k-points) to 80 s (18 k-points) on 16 vCPUs (Intel Xeon), summing to 9.1 min.", "UppASD, classical Heisenberg Monte Carlo temperature scan with the model's ground state and spin waves (1 spin and 4 couplings per cell, supercells of some thousands of spins): 26 s on 16 vCPUs (AMD EPYC).", "Together these used 2.5 vCPU-hours."]}}